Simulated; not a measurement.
{"formula": "SrYCu2O5", "space_group": "P4/mmm", "property": "band gap", "method": {"name": "HSE06, without phonons or spin–orbit coupling", "program": "dft", "known_error": "In our tests on nine magnetic oxides of copper, HSE06's gap was always wider than the measured one, by 1.4 eV on average."}, "notes": ["Whether the gap is direct is judged in the zone of the magnetic cell, which is twice as large as the crystal's primitive cell and folds its bands.", "HSE06 can hold up moments and open a false gap in a compound of more than divalent copper that is really a metal.", "The remaining notes are on the crystal's structure and ground state.", "r²SCAN can choose the wrong magnetic order, or give one to a crystal that really has none."], "caution": "The crystal's structure or ground state is in some doubt; see the notes after the results.", "structure": {"cell": {"a": 3.814, "c": 7.358}, "sites": [["Sr", "1a", 0, 0, 0], ["Y", "1b", 0, 0, 0.5], ["Cu", "2h", 0.5, 0.5, 0.2673], ["O", "1c", 0.5, 0.5, 0], ["O", "4i", 0, 0.5, 0.3064]], "relaxed_in": "r²SCAN", "starting_structure": "a calculated one from the Alexandria database"}, "values": {"band_gap_eV": 1.12, "gap_type": "indirect", "least_direct_gap_eV": 1.62, "sizes_of_the_largest_moments_within_atomic_spheres_μB": {"Cu": 0.81, "O": 0.38}}, "ground_state": {"method": "r²SCAN", "program": "dft", "energy_above_hull_meV_per_atom": 43, "band_gap_eV": 0.07, "magnetic_order": "antiferromagnetic"}, "notes_on_the_results": {"notes": ["The remaining notes are on the crystal's structure and ground state.", "The Cu ions lie on a symmetry axis and, by a rough count from the net moment, may have their d level partly filled, and no run started from a Jahn–Teller distortion that alternates from ion to ion. So r²SCAN could have missed a gap that needs such a distortion, or an order of the orbitals or charges."]}, "run_times": {"this_property": ["HSE06 single point with band energies, 2 runs (18 atoms, 32 k-points, spin-polarised): 40 s (bands at 3 k-points) and 41 s (bands at 5 k-points) on 16 vCPUs (AMD EPYC)."]}}